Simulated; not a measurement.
{"capacitor": "A film of polar (Pca2₁) ZrO₂ (001), 8 cation planes thick, at the polar bulk's lattice, between W(110) electrodes, with 1/2 O added for each outermost cation at the top face", "model": "It's a periodic stack at 0 K, which starts as one domain with abrupt, coherent interfaces, though the search may move their outermost anions. One slab of the electrode joins the film's top to the next image's bottom, which shorts the capacitor. The cell's area is 80.0 Å², each plane has 6 of the film's cations, and the electrodes are strained onto it. Unless a change is named, the film starts stoichiometric, with each face ending in half of a plane of O, one for each outermost cation. Polarisation is counted from the cubic fluorite's, with every O kept between its two planes of cations.", "method": "Plane-wave PAW DFT in VASP 6.6.1 at 520 eV, with 2 irreducible k-points, Gaussian smearing of 0.15 eV and no spin. For each face the learned potential PET-MAD proposed structures, from a basin-hopping search of the registry and the outermost atoms' places, at one orientation of the electrode. Where it found several low ones, they were ranked by three DFT steps each, in a film of 6 cation planes whose middle was held as in the bulk. The whole stack's atoms and its third cell vector were then relaxed in r²SCAN+rVV10, with PET-MAD proposing the steps. Every other method is a single point on that structure. A barrier is the distance from the Fermi level to the film's band edge, extrapolated to its outermost cations along the straight line of the electrostatic potential at its middle's atoms, whose slope is the field. In a polar (001) fluorite that line is fitted with a tail from each face, which falls to 31% a plane, so its field is the one that the middle would have without the faces' distortions. r²SCAN+rVV10's edges are those of a crystal that repeats the film's middle, on a Γ-centred mesh and without spin–orbit coupling. Each other method's edges are those, moved by its difference from r²SCAN+rVV10 in the bulk. r²SCAN+rVV10, PBEsol, LDA and RPBE, whose gaps are too small, are each self-consistent in the whole stack, as is TASK, whose gap is wider. The values with HSE06's edges keep r²SCAN+rVV10's potential and Fermi level in the stack. The polarisation is the Berry phase of the crystal that repeats the middle, and the displacement field adds the electrons' response to the film's field, by PBEsol's optical permittivity. A layer's offset is null where it lacks a fifth or more of the bulk's anions. A contact is a pair within 1.2 times the sum of its covalent radii, and isn't a bond where anions lie between two metals.", "known_errors": "These ideal interfaces miss our marks against measured ones, which are rough, oxidised and full of defects. Our 52 barriers with HSE06's edges are a mean of 0.6 eV (28%) off, counting three that we couldn't calculate as wholly wrong, and their changes between electrodes 0.47 eV (94%), with 71% of signs right. In GaN the Fermi level always came out too near the valence band, by up to 1.2 eV. In our own tests, HSE06 in the whole stack differed from its edges alone by a mean of 0.15 eV, and by up to 0.7 (25%). An electrode twice as thick moved two stacks' barriers by up to 0.07 eV (3%), and Quantum ESPRESSO matched VASP's PBEsol barriers to a mean of 0.01 eV (under 1%). The barriers' changes on switching also miss our mark. Eight are a mean of 0.7 eV (130%) from measured ones, which is worse than guessing no change. SrRuO₃'s screening length on BaTiO₃ is 2.1 and 3.4 times two measured ones. An electrode twice as thick moved two stacks' changes by 0.05 eV (14 and 10%). The four built-in voltages that we checked against measurements were a mean of 1.3 V (about 190%) off, and two had the wrong sign. These energies have no measured values to be checked against. Faces of nearly the same energy can have very different barriers, and the search can miss a lower one. Between HfO₂, Hf₀.₅Zr₀.₅O₂ and ZrO₂ on one electrode, beyond the usual shift between those films, 30% of the barriers differed by over 0.25 eV (14% of their mean), and the worst by 2.5 eV, which can reverse the change on switching. So such a difference may come from the face that was found, and not from the film or electrode.", "numerical_checks": {"polarised_upwards": "The relaxation took 7 DFT points, and left a largest force of 0.024 eV/Å. With the faces' tails fitted, r²SCAN+rVV10's voltage across the film, as the top's barrier less the bottom's, is -0.27 V, where a plain line gives -0.36. A single point with spin ended with no moment over 0.05 µB. A finer k-mesh moves PBEsol's barriers by up to 0.013 eV (0.3% of its gap), and the voltage across the film from -0.245 to -0.222 V (by 9%).", "polarised_downwards": "The relaxation took 6 DFT points, and left a largest force of 0.037 eV/Å. With the faces' tails fitted, r²SCAN+rVV10's voltage across the film, as the top's barrier less the bottom's, is -0.40 V, where a plain line gives -0.19. A single point with spin ended with no moment over 0.05 µB. A finer k-mesh moves PBEsol's barriers by up to 0.008 eV (0.2% of its gap), and the voltage across the film from -0.378 to -0.380 V (by 1%)."}, "the_film's_bulk": {"lattice": "stress-free", "atoms_in_its_cell": 12, "that_cell's_r²SCAN+rVV10_edges_A": [5.269, 5.059, 5.081], "angles_deg": [90.0, 90.0, 90.0], "gaps_eV": {"r²SCAN+rVV10": 4.39, "PBEsol": 3.83, "LDA": 3.79, "RPBE": 3.93, "TASK": 5.1, "HSE06": 5.53}, "the_polar_phase's_r²SCAN+rVV10_polarisation_across_the_film_uC_per_cm2": 54.3, "its_PBEsol_optical_permittivity": 5.43}, "the_electrodes": {"crystal": "bcc W", "face": "W(110)", "r²SCAN+rVV10_bulk_a_b_c_A": [3.153, 3.153, 3.153], "principal_strains_to_fit_the_film_percent": [2.6, 0.8], "atomic_planes": 5, "atoms_in_its_first_plane": {"W": 11}}, "on_switching": {"about": "Each polarity has its own lowest interfaces, so these include any change in their bonding or registry, which a real electrode may not follow. The effective screening length is ε₀ times the barrier's change over the displacement field's, and is negative where that bonding outweighs the imperfect screening.", "the_bottom_electrode": {"electron_barrier_with_the_polarisation_pointing_away_less_towards_it_eV": {"r²SCAN+rVV10": -0.39, "PBEsol": -0.35, "LDA": -0.34, "RPBE": -0.36, "TASK": -0.42, "the_methods_agree_in_sign": "yes", "PBEsol_on_a_finer_k-mesh": -0.36}, "r²SCAN+rVV10_effective_screening_length_A": -0.031}, "the_top_electrode": {"electron_barrier_with_the_polarisation_pointing_away_less_towards_it_eV": {"r²SCAN+rVV10": 0.26, "PBEsol": 0.21, "LDA": 0.22, "RPBE": 0.21, "TASK": 0.27, "the_methods_agree_in_sign": "yes", "PBEsol_on_a_finer_k-mesh": 0.21}, "r²SCAN+rVV10_effective_screening_length_A": 0.021}, "built-in_voltage_as_the_top's_electron_barrier_less_the_bottom's_interpolated_to_no_displacement_field_V": {"r²SCAN+rVV10": -0.33, "PBEsol": -0.31, "LDA": -0.3, "RPBE": -0.31, "TASK": -0.34, "the_methods_agree_in_sign": "yes"}, "mean_of_the_two_electron_barriers_upwards_less_downwards_eV": {"r²SCAN+rVV10": -0.32, "PBEsol": -0.28, "LDA": -0.28, "RPBE": -0.29, "TASK": -0.35, "the_methods_agree_in_sign": "yes"}, "energy_polarised_upwards_less_downwards_J_per_m2": {"r²SCAN+rVV10": -0.08, "PBEsol": -0.06, "LDA": -0.08, "RPBE": 0.0, "the_methods_agree_in_sign": "too close to tell", "PBEsol_on_a_finer_k-mesh": -0.05}, "r²SCAN+rVV10_voltage_on_the_top_electrode_that_would_make_both_equally_stable_to_first_order_V": 0.07}, "what_the_change_does": {"about": "These are against the same capacitor with no change. The changed face was searched afresh, so they include any change in its reconstruction or registry, which can outweigh a small change's own effect. The O comes from O₂ at 0 K, with no zero-point energy or correction of the molecule's binding.", "without_the_change": "It stays polar, with 105% of the bulk's polarisation across its middle.", "polarised_upwards": {"outcome": "It stays polar, with 93% of the bulk's polarisation across its middle.", "shift_of_the_top's_electron_barrier_eV": {"r²SCAN+rVV10": -0.67, "PBEsol": -0.6, "LDA": -0.59, "RPBE": -0.62, "TASK": -0.71, "the_methods_agree_in_sign": "yes"}, "energy_of_the_change_eV_for_each_atom_added": {"r²SCAN+rVV10": -4.32, "PBEsol": -4.04, "LDA": -4.52, "RPBE": -3.44, "the_methods_agree_in_sign": "yes", "PBEsol_on_a_finer_k-mesh": -4.01}}, "polarised_downwards": {"outcome": "It stays polar, with 107% of the bulk's polarisation across its middle.", "shift_of_the_top's_electron_barrier_eV": {"r²SCAN+rVV10": -0.06, "PBEsol": -0.07, "LDA": -0.06, "RPBE": -0.07, "TASK": -0.07, "the_methods_agree_in_sign": "yes"}, "energy_of_the_change_eV_for_each_atom_added": {"r²SCAN+rVV10": -4.19, "PBEsol": -3.94, "LDA": -4.4, "RPBE": -3.43, "the_methods_agree_in_sign": "yes", "PBEsol_on_a_finer_k-mesh": -3.92}}}, "polarised_upwards": {"outcome": "It stays polar, with 93% of the bulk's polarisation across its middle.", "between_the_outermost_cation_planes_A": 17.75, "barriers_at_the_bottom_and_top_eV": {"HSE06's edges on r²SCAN+rVV10's line-up": {"for_electrons": [1.94, 1.67], "for_holes": [3.62, 3.89]}, "r²SCAN+rVV10": {"for_electrons": [1.53, 1.26], "for_holes": [2.89, 3.17]}, "PBEsol": {"for_electrons": [1.28, 1.04], "for_holes": [2.57, 2.82]}, "LDA": {"for_electrons": [1.24, 1.0], "for_holes": [2.58, 2.82]}, "RPBE": {"for_electrons": [1.34, 1.09], "for_holes": [2.62, 2.86]}, "TASK": {"for_electrons": [1.83, 1.55], "for_holes": [3.3, 3.58]}, "PBEsol_on_a_finer_k-mesh": {"for_electrons": [1.27, 1.05], "for_holes": [2.58, 2.8]}}, "upward_field_in_the_film_MV_per_cm": {"r²SCAN+rVV10": -1.5, "PBEsol": -1.4, "LDA": -1.4, "RPBE": -1.4, "TASK": -1.6}, "r²SCAN+rVV10_in_the_middle": {"upward_polarisation_of_its_structure_at_no_field_uC_per_cm2": 50.7, "upward_displacement_field_uC_per_cm2": 49.9, "strain_across_the_film_percent": 0.0}, "r²SCAN+rVV10_cation_planes_from_the_bottom": {"height_A": [0.0, 2.51, 5.07, 7.61, 10.15, 12.69, 15.24, 17.75], "cations'_offset_above_their_layer's_anions_A": [null, 0.25, 0.27, 0.27, 0.28, 0.28, 0.28, 0.25], "that_offset_in_the_bulk_A": [0.29, 0.29, 0.29, 0.29, 0.29, 0.29, 0.29, 0.29], "states_at_the_Fermi_level_per_eV_and_cation": [0.097, 0.0064, 0.00033, 2.7e-05, 3.2e-05, 0.00038, 0.0047, 0.087], "cations'_mean_Bader_charge_e": [2.45, 2.68, 2.68, 2.68, 2.68, 2.68, 2.67, 2.43]}, "r²SCAN+rVV10_interfaces": {"bottom": {"outermost_cations_to_the_electrode's_first_plane_A": 2.78, "that_plane's_buckling_A": 0.24, "outermost_non-metals'_heights_beyond_those_cations_A": {"O": [1.15, 1.18, 1.21, 1.24, 1.35, 1.39]}, "contacts_from_the_film_to_the_electrode": [{"pair": "O–W", "per_nm2": 17.5, "shortest_and_mean_A": [2.04, 2.16]}, {"pair": "Zr–W", "per_nm2": 28.8, "shortest_and_mean_A": [2.97, 3.44]}], "Bader_charge_of_the_electrode's_nearer_half_e_per_nm2": 3.01, "outermost_non-metals'_mean_Bader_charges_e": {"O": -1.26}, "search": "PET-MAD relaxed 192 structures, and DFT tried 4. In J/m² over the chosen one they had 0.00, 0.00, 0.13, 0.08 in r²SCAN+rVV10, roughly, and 0.00, 0.00, 0.08, 0.11 on PET-MAD."}, "top": {"outermost_cations_to_the_electrode's_first_plane_A": 2.7, "that_plane's_buckling_A": 0.29, "outermost_non-metals'_heights_beyond_those_cations_A": {"O": [0.41, 0.49, 0.67, 0.99, 0.99, 1.01, 1.08, 1.1, 1.38]}, "contacts_from_the_film_to_the_electrode": [{"pair": "O–W", "per_nm2": 20.0, "shortest_and_mean_A": [2.04, 2.17]}, {"pair": "Zr–W", "per_nm2": 26.3, "shortest_and_mean_A": [2.9, 3.31]}], "the_film_is_reconstructed_here": "Its atoms under the outermost cations lie up to 0.6 Å from the bulk's sites.", "Bader_charge_of_the_electrode's_nearer_half_e_per_nm2": 4.0, "outermost_non-metals'_mean_Bader_charges_e": {"O": -1.26}, "search": "PET-MAD relaxed 192 structures, and DFT tried 4. In J/m² over the chosen one they had 0.00, 0.05, 0.06, 0.14 in r²SCAN+rVV10, roughly, and 0.00, 0.04, 0.06, 0.13 on PET-MAD."}}, "r²SCAN+rVV10_structure": {"formula": "O99Zr48W55", "cell_A": [[5.269, 0.0, 0.0], [0.0, 15.177, 0.0], [1.455, -2.737, 31.958]], "only_these_atoms_are_printed": "those from 0.7 Å inside the outermost cations' planes to 3.7 Å outside", "atoms_x_y_z_A": "W 3.24 8.28 -2.91; W 0.45 9.79 -2.88; W 3.69 5.72 -2.83; W 4.44 0.20 -2.82; W 1.36 4.40 -2.79; W 2.11 13.99 -2.76; W 0.78 7.02 -2.74; W 1.52 1.54 -2.74; W 4.08 2.78 -2.71; W 2.88 11.01 -2.69; W 5.14 12.33 -2.67; O 0.65 3.11 -1.39; O 3.27 4.20 -1.35; O 3.56 14.32 -1.24; O 0.60 8.53 -1.21; O 3.17 9.43 -1.18; O 0.82 13.43 -1.15; Zr 5.02 5.04 -0.04; Zr 2.36 7.74 -0.03; Zr 2.44 2.56 0.00; Zr 2.51 12.72 0.00; Zr 5.00 10.08 0.03; Zr 5.14 15.07 0.05; O 3.36 6.06 0.69; Zr 0.10 2.53 17.47; Zr 2.71 0.03 17.68; Zr 2.61 5.03 17.72; Zr 0.04 12.72 17.81; Zr 5.24 7.65 17.86; Zr 2.69 9.91 17.92; O 1.83 6.83 18.16; O 4.50 5.75 18.24; O 3.76 11.54 18.41; O 1.12 11.18 18.73; O 4.39 14.50 18.74; O 1.33 1.18 18.76; O 3.90 2.09 18.82; O 1.12 3.78 18.85; O 1.62 13.81 19.13; W 1.77 7.15 20.26; W 4.48 5.70 20.28; W 0.38 0.10 20.37; W 1.21 9.80 20.42; W 4.11 8.50 20.44; W 2.71 1.56 20.46; W 3.29 13.94 20.48; W 5.06 2.95 20.50; W 3.75 11.22 20.52; W 2.18 4.37 20.55; W 0.94 12.44 20.55"}}, "polarised_downwards": {"outcome": "It stays polar, with 107% of the bulk's polarisation across its middle.", "between_the_outermost_cation_planes_A": 17.69, "barriers_at_the_bottom_and_top_eV": {"HSE06's edges on r²SCAN+rVV10's line-up": {"for_electrons": [2.33, 1.93], "for_holes": [3.22, 3.62]}, "r²SCAN+rVV10": {"for_electrons": [1.92, 1.52], "for_holes": [2.49, 2.89]}, "PBEsol": {"for_electrons": [1.63, 1.25], "for_holes": [2.21, 2.59]}, "LDA": {"for_electrons": [1.58, 1.21], "for_holes": [2.23, 2.59]}, "RPBE": {"for_electrons": [1.7, 1.3], "for_holes": [2.25, 2.64]}, "TASK": {"for_electrons": [2.25, 1.83], "for_holes": [2.87, 3.29]}, "PBEsol_on_a_finer_k-mesh": {"for_electrons": [1.64, 1.26], "for_holes": [2.2, 2.58]}}, "upward_field_in_the_film_MV_per_cm": {"r²SCAN+rVV10": -2.3, "PBEsol": -2.1, "LDA": -2.1, "RPBE": -2.2, "TASK": -2.4}, "r²SCAN+rVV10_in_the_middle": {"upward_polarisation_of_its_structure_at_no_field_uC_per_cm2": -58.2, "upward_displacement_field_uC_per_cm2": -59.2, "strain_across_the_film_percent": -0.3}, "r²SCAN+rVV10_cation_planes_from_the_bottom": {"height_A": [0.0, 2.5, 5.03, 7.56, 10.09, 12.63, 15.17, 17.69], "cations'_offset_above_their_layer's_anions_A": [null, -0.32, -0.32, -0.31, -0.31, -0.31, -0.29, -0.3], "that_offset_in_the_bulk_A": [-0.29, -0.29, -0.29, -0.29, -0.29, -0.29, -0.29, -0.29], "states_at_the_Fermi_level_per_eV_and_cation": [0.2, 0.008, 0.0006, 5e-05, 1.8e-05, 0.00019, 0.0034, 0.059], "cations'_mean_Bader_charge_e": [2.28, 2.67, 2.68, 2.68, 2.68, 2.68, 2.68, 2.58]}, "r²SCAN+rVV10_interfaces": {"bottom": {"outermost_cations_to_the_electrode's_first_plane_A": 2.56, "that_plane's_buckling_A": 0.35, "outermost_non-metals'_heights_beyond_those_cations_A": {"O": [0.31, 0.35, 0.43, 0.48, 0.53, 0.92]}, "contacts_from_the_film_to_the_electrode": [{"pair": "O–W", "per_nm2": 8.8, "shortest_and_mean_A": [2.0, 2.08]}, {"pair": "Zr–W", "per_nm2": 28.8, "shortest_and_mean_A": [2.84, 3.26]}], "Bader_charge_of_the_electrode's_nearer_half_e_per_nm2": 0.05, "outermost_non-metals'_mean_Bader_charges_e": {"O": -1.26}, "search": "PET-MAD relaxed 192 structures, and DFT tried 4. In J/m² over the chosen one they had 0.00, 0.00, 0.11, 0.10 in r²SCAN+rVV10, roughly, and 0.00, 0.08, 0.10, 0.11 on PET-MAD."}, "top": {"outermost_cations_to_the_electrode's_first_plane_A": 2.98, "that_plane's_buckling_A": 0.26, "outermost_non-metals'_heights_beyond_those_cations_A": {"O": [1.11, 1.28, 1.31, 1.35, 1.38, 1.61, 1.7, 1.71, 1.79]}, "contacts_from_the_film_to_the_electrode": [{"pair": "O–W", "per_nm2": 26.3, "shortest_and_mean_A": [1.97, 2.14]}, {"pair": "Zr–W", "per_nm2": 23.8, "shortest_and_mean_A": [3.03, 3.53]}], "Bader_charge_of_the_electrode's_nearer_half_e_per_nm2": 6.68, "outermost_non-metals'_mean_Bader_charges_e": {"O": -1.23}, "search": "PET-MAD relaxed 192 structures, and DFT tried 4. In J/m² over the chosen one they had 0.00, 0.05, 0.12, 0.18 in r²SCAN+rVV10, roughly, and 0.00, 0.03, 0.12, 0.14 on PET-MAD."}}, "r²SCAN+rVV10_structure": {"formula": "O99Zr48W55", "cell_A": [[5.269, 0.0, 0.0], [0.0, 15.177, 0.0], [1.72, -2.041, 32.0]], "only_these_atoms_are_printed": "those from 0.7 Å inside the outermost cations' planes to 3.7 Å outside", "atoms_x_y_z_A": "W 5.03 12.03 -2.74; W 2.69 10.67 -2.72; W 0.82 6.52 -2.60; W 1.62 1.01 -2.60; W 3.75 5.16 -2.59; W 3.95 2.38 -2.58; W 1.20 3.76 -2.57; W 2.08 13.38 -2.48; W 4.56 14.84 -2.43; W 0.37 9.37 -2.41; W 3.15 7.87 -2.40; O 3.80 3.76 -0.92; O 1.14 3.84 -0.53; O 1.95 13.35 -0.48; O 4.53 14.53 -0.43; O 0.51 9.35 -0.35; O 3.15 8.09 -0.31; Zr 2.45 5.27 -0.06; Zr 5.18 2.34 -0.02; Zr 5.12 7.45 0.00; Zr 2.57 0.06 0.02; Zr 5.26 12.66 0.03; Zr 2.51 10.01 0.03; O 1.90 4.07 17.04; Zr 0.12 10.22 17.61; Zr 0.22 15.17 17.63; Zr 2.77 12.41 17.65; Zr 2.84 7.48 17.70; Zr 2.82 2.44 17.75; Zr 0.23 5.12 17.82; O 4.02 11.21 18.81; O 1.38 11.37 18.98; O 1.85 0.86 19.01; O 4.57 6.94 19.05; O 1.93 5.98 19.07; O 4.52 1.65 19.30; O 4.17 4.40 19.40; O 5.08 14.12 19.41; O 2.74 8.68 19.49; W 2.35 4.38 20.55; W 1.43 9.94 20.60; W 4.55 8.53 20.60; W 1.12 12.73 20.60; W 0.05 3.13 20.64; W 0.55 0.40 20.67; W 2.87 1.67 20.68; W 3.42 13.94 20.74; W 3.91 11.37 20.76; W 4.84 5.85 20.77; W 1.95 7.25 20.81"}}, "run_times": ["r²SCAN+rVV10 relaxation of the film's bulk crystal in VASP (12 atoms): 608 s on 32 vCPUs (AMD EPYC).", "r²SCAN+rVV10, PBEsol, LDA, RPBE, TASK band edges of the film's bulk crystal in VASP (12 atoms): 92 s on 32 vCPUs (AMD EPYC).", "HSE06 band edges of the film's bulk crystal in VASP (12 atoms): 2,387 s on 32 vCPUs (AMD EPYC).", "r²SCAN+rVV10 Berry phases and PBEsol optical permittivity of the film's bulk crystal in VASP (12 atoms): 736 s on 32 vCPUs (AMD EPYC).", "r²SCAN+rVV10 relaxation of an electrode's bulk crystal in VASP (2 atoms): 181 s on 16 vCPUs (AMD EPYC).", "r²SCAN+rVV10 relaxation and single points of a molecule in VASP (2 atoms): 313 s on 16 vCPUs (AMD EPYC).", "search for an interface's structure with the learned potential PET-MAD, 4 runs (127 to 130 atoms): 561 to 1,025 s each on 32 vCPUs (AMD EPYC, Intel Xeon).", "first relaxation of a capacitor with the learned potential PET-MAD, 18 runs (163 to 202 atoms): 16 to 65 s each on 8 vCPUs (AMD EPYC, Intel Xeon).", "r²SCAN+rVV10 relaxation of a capacitor in VASP, with steps from PET-MAD, 18 runs (163 to 202 atoms): 1,378 to 5,962 s each on 32 vCPUs (AMD EPYC, Intel Xeon).", "r²SCAN+rVV10 single point of a capacitor in VASP, with Bader charges by critic2, 3 runs (199 to 202 atoms): 1,303 to 2,055 s each on 32 vCPUs (AMD EPYC).", "PBEsol, LDA, RPBE single points of a capacitor in VASP, 3 runs (199 to 202 atoms): 1,044 to 1,302 s each on 32 vCPUs (AMD EPYC, Intel Xeon).", "PBEsol single point of a capacitor in VASP, 3 runs (199 to 202 atoms): 968 to 1,721 s each on 32 vCPUs (AMD EPYC, Intel Xeon).", "r²SCAN+rVV10 single point of a capacitor with spin in VASP, 3 runs (199 to 202 atoms): 2,866 to 3,236 s each on 32 vCPUs (AMD EPYC, Intel Xeon).", "TASK single point of a capacitor in VASP, 3 runs (199 to 202 atoms): 1,441 to 1,787 s each on 32 vCPUs (AMD EPYC, Intel Xeon).", "r²SCAN+rVV10 band edges and Berry phase of a crystal that repeats the film's middle in VASP, 3 runs (12 atoms): 85 to 157 s each on 32 vCPUs (AMD EPYC, Intel Xeon)."]}